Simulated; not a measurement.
{"material": "amorphous Hf₅₈Zr₄₂ oxynitride with 35% N", "family": "amorphous high-κ oxides", "design": {"base": "Hf", "second": "Zr", "second_percent": 42, "third": null, "third_percent": 0, "fourth": null, "fourth_percent": 0, "nitrogen": 35}, "nominal_atomic_percent": {"Hf": 21.46, "N": 22.05, "O": 40.94, "Zr": 15.54}, "method": "One cell of this glass, which learned potentials quenched from the melt and DFT then relaxed. One cell's values scatter about the glass's. Springs kept the hot anions from pairing. So fast a quench leaves more disorder than a real glass has, and the composition may really crystallise or unmix. VASP then calculated the cells in r²SCAN+rVV10 at one k-point, without spin. A cell counts as relaxed if no force is over 0.15 eV/Å. A learned potential proposes how the ions follow a strain or a field, and directions in which it slides are pinned. That can leave one cell's modulus a fifth too high. The moduli are Voigt's averages, an upper bound. Neighbours are counted within 1.32 times the cation's usual distance to its three nearest anions, and their means are over the cations. The mean bond length averages each kind of bond's median. The formation energy is from the elements' crystals and molecules, whose runs had their own cutoff and k-meshes, with no correction. The electrons' responses are plain r²SCAN's. The spectrum is of independent electrons on a finer mesh, with the empty bands raised by HSE06's shift. Tauc's line is fitted where α is 30,000 to 200,000 per cm, and no gap is given where it ends well below the cells' lowest transitions. The index is at 633 nm, from ε∞ in a finite field, with that spectrum's dispersion.", "check_against_measurements": {"summary": "Against measurements on dense films and bulk glasses of oxides and oxynitrides, this method's mean error, and its root-mean-square error in a change, were: density 1% low and 5% (45 cases); Young's modulus 18% low and 21% (29 cases); index 1% high and 3% (34 cases); dielectric constant κ 3% low and 37% (76 cases); Tauc gap 13% low and 23% (31 cases, and 1 with no value). Over amorphous materials of all sorts, they were 1% high and 2% for 50 bond lengths, and 1% high and 13% for 53 coordination numbers. No formation energy or thermal conductivity was compared.", "properties": {"density": {"bar": "met", "least_change_taken_as_resolved": "12%"}, "Young's modulus": {"bar": "missed, with an error in a change of 21% (23% among films), against a bar of 11% and 64% for predicting no change", "least_change_taken_as_resolved": "26%"}, "refractive index": {"bar": "missed, with an error in a change of 4.1% among films, against a bar of 3.5% and 19% for predicting no change", "least_change_taken_as_resolved": "7%"}, "dielectric constant κ": {"bar": "missed, with an error in a change of 37% (45% among films), against a bar of 15% and 90% for predicting no change", "least_change_taken_as_resolved": "57%"}, "Tauc gap": {"bar": "missed, with an error in a change of 23%, against a bar of 9% and 39% for predicting no change", "least_change_taken_as_resolved": "26%"}, "mean bond length": {"bar": "missed, with an error in a change of 2.7% among films, against a bar of 2% and 22% for predicting no change", "least_change_taken_as_resolved": "4%"}, "mean coordination number": {"bar": "missed, with an error in a change of 13% (15% among films), against a bar of 10% and 69% for predicting no change", "least_change_taken_as_resolved": "17%"}}}, "known_limit": "In the comparison with measurements, five of nine films with much La or Zr had a calculated κ of 1.6 to 1.8 times the measured one, though two of LaLuO₃ had a third too little. So a rise in κ that comes from adding either may not be real.", "atoms_in_the_cell": {"Hf": 22, "N": 22, "O": 41, "Zr": 15}, "density_g_per_cm3": 8.533, "youngs_modulus_gpa": 156.921, "mean_coordination": 6.405, "mean_bond_length_angstrom": 2.159, "formation_energy_ev_per_atom": -2.953, "bulk_modulus_gpa": 141.05, "shear_modulus_gpa": 59.685, "failures": [], "structure_from_the_learned_potential": {"cubic_cell_side_angstrom": 10.664, "positions_angstrom": {"Hf": [[7.121, 5.842, 5.415], [3.075, 2.219, 1.028], [5.593, 0.304, 3.316], [5.579, 3.363, 10.454], [0.02, 0.583, 3.302], [7.86, 2.393, 1.944], [7.496, 5.622, 2.043], [6.177, 0.394, 7.289], [6.754, 6.232, 8.92], [8.466, 9.085, 1.874], [2.465, 5.723, 2.276], [3.091, 0.821, 6.037], [1.224, 8.521, 7.924], [5.078, 3.778, 3.522], [0.37, 3.44, 1.967], [2.2, 3.547, 4.796], [0.793, 8.435, 0.456], [8.831, 9.013, 8.821], [4.034, 8.117, 0.505], [0.276, 0.915, 0.158], [7.822, 1.896, 5.236], [9.864, 4.224, 4.858]], "N": [[3.573, 3.831, 10.258], [6.097, 5.591, 3.612], [2.638, 3.647, 2.494], [6.555, 7.821, 5.259], [1.687, 2.249, 6.603], [6.767, 0.021, 5.374], [6.25, 3.904, 1.633], [9.768, 1.756, 1.641], [7.673, 0.097, 8.639], [9.344, 0.47, 4.934], [3.369, 5.23, 4.402], [7.267, 0.211, 1.91], [4.36, 1.471, 7.645], [1.684, 7.468, 3.48], [7.668, 7.724, 7.795], [9.805, 7.271, 1.385], [4.93, 6.869, 9.506], [1.47, 10.625, 4.68], [10.565, 7.255, 9.155], [10.479, 9.807, 1.784], [2.839, 7.131, 7.397], [7.008, 2.265, 7.137]], "O": [[0.958, 2.892, 0.078], [8.72, 5.794, 3.855], [2.069, 10.324, 7.434], [9.077, 4.302, 1.439], [9.037, 8.57, 3.907], [5.066, 9.633, 10.294], [3.815, 7.995, 4.981], [3.43, 4.246, 7.664], [7.524, 2.213, 10.438], [10.292, 1.647, 8.735], [4.745, 9.212, 2.465], [4.244, 6.649, 1.926], [1.15, 4.806, 8.814], [2.468, 9.169, 1.424], [2.278, 1.139, 9.883], [6.49, 2.11, 3.621], [0.825, 5.225, 1.06], [9.971, 9.622, 7.142], [6.333, 4.146, 8.796], [2.557, 8.885, 9.578], [4.936, 1.434, 10.449], [9.496, 2.695, 6.384], [4.795, 9.529, 7.577], [0.497, 5.1, 3.51], [5.735, 5.779, 6.981], [7.734, 6.045, 0.001], [3.993, 2.61, 5.101], [4.407, 1.582, 2.383], [0.081, 9.776, 9.743], [7.924, 9.06, 10.626], [9.146, 4.583, 8.874], [0.491, 2.642, 3.989], [6.273, 3.878, 5.324], [7.009, 7.642, 2.224], [4.11, 10.504, 4.599], [8.89, 5.288, 6.313], [0.957, 4.83, 5.993], [8.615, 3.151, 3.768], [1.595, 1.119, 1.857], [0.391, 7.354, 6.331], [2.409, 6.79, 0.238]], "Zr": [[10.32, 7.095, 3.314], [8.48, 2.612, 8.537], [4.881, 7.714, 6.834], [5.206, 3.468, 7.002], [10.465, 5.751, 7.575], [3.183, 5.782, 9.176], [6.711, 0.156, 10.531], [2.229, 6.6, 5.405], [8.265, 9.245, 5.63], [0.056, 0.896, 6.509], [9.883, 5.661, 10.595], [3.672, 10.594, 9.08], [2.668, 9.379, 3.499], [2.036, 2.97, 8.659], [5.374, 7.488, 3.54]]}}, "structure_relaxed_by_dft": {"cubic_cell_side_angstrom": 10.68, "positions_angstrom": {"Hf": [[7.121, 5.802, 5.383], [3.095, 2.207, 1.066], [5.62, 0.289, 3.358], [5.577, 3.374, 10.458], [0.025, 0.579, 3.328], [7.87, 2.406, 1.949], [7.505, 5.624, 2.022], [6.194, 0.358, 7.309], [6.771, 6.25, 8.913], [8.485, 9.106, 1.877], [2.473, 5.744, 2.245], [3.084, 0.805, 6.046], [1.219, 8.554, 7.947], [5.047, 3.756, 3.511], [0.364, 3.437, 1.964], [2.203, 3.54, 4.812], [0.813, 8.475, 0.469], [8.843, 9.042, 8.838], [4.049, 8.139, 0.498], [0.253, 0.922, 0.151], [7.825, 1.898, 5.242], [9.881, 4.216, 4.87]], "N": [[3.557, 3.816, 10.23], [6.095, 5.579, 3.588], [2.722, 3.67, 2.524], [6.587, 7.803, 5.232], [1.678, 2.249, 6.608], [6.812, 10.676, 5.385], [6.232, 3.904, 1.626], [9.773, 1.773, 1.649], [7.696, 0.149, 8.681], [9.379, 0.491, 4.979], [3.389, 5.212, 4.455], [7.292, 0.204, 1.924], [4.361, 1.46, 7.675], [1.689, 7.451, 3.452], [7.602, 7.825, 7.799], [9.834, 7.3, 1.382], [4.944, 6.856, 9.537], [1.502, 10.608, 4.668], [10.54, 7.277, 9.155], [10.487, 9.878, 1.712], [2.871, 7.155, 7.406], [6.984, 2.248, 7.137]], "O": [[0.951, 2.913, 0.077], [8.722, 5.78, 3.85], [2.05, 10.357, 7.459], [9.086, 4.309, 1.43], [9.109, 8.592, 3.899], [5.084, 9.647, 10.282], [3.82, 7.989, 4.974], [3.409, 4.268, 7.664], [7.501, 2.227, 10.473], [10.298, 1.664, 8.737], [4.785, 9.233, 2.461], [4.252, 6.671, 1.923], [1.12, 4.826, 8.844], [2.494, 9.208, 1.423], [2.264, 1.135, 9.925], [6.51, 2.096, 3.624], [0.825, 5.247, 1.076], [9.973, 9.627, 7.159], [6.371, 4.139, 8.8], [2.571, 8.877, 9.59], [4.927, 1.437, 10.492], [9.47, 2.726, 6.412], [4.771, 9.548, 7.571], [0.499, 5.064, 3.512], [5.771, 5.793, 6.99], [7.747, 6.064, 10.665], [3.983, 2.582, 5.125], [4.423, 1.576, 2.423], [0.117, 9.793, 9.726], [7.956, 9.099, 10.646], [9.14, 4.602, 8.882], [0.499, 2.627, 3.985], [6.253, 3.865, 5.329], [7.046, 7.646, 2.215], [4.141, 10.497, 4.633], [8.907, 5.326, 6.306], [0.947, 4.833, 5.992], [8.634, 3.158, 3.767], [1.571, 1.181, 1.874], [0.418, 7.377, 6.362], [2.425, 6.807, 0.251]], "Zr": [[10.336, 7.051, 3.307], [8.436, 2.616, 8.541], [4.9, 7.725, 6.838], [5.185, 3.467, 7.01], [10.472, 5.756, 7.577], [3.185, 5.806, 9.183], [6.716, 0.165, 10.579], [2.247, 6.604, 5.418], [8.315, 9.23, 5.637], [0.038, 0.935, 6.596], [9.905, 5.664, 10.59], [3.655, 10.619, 9.105], [2.705, 9.371, 3.513], [2.027, 2.988, 8.713], [5.411, 7.496, 3.527]]}}, "run_times": ["melt and quench on the learned potential PET-MAD-S 1.6 (with VASP's single points, to correct its pressure), 6 runs (100 atoms): 2,975 to 8,507 s each on 4 vCPUs (AMD EPYC, Intel Xeon).", "r²SCAN+rVV10 relaxation in VASP, 6 runs (100 atoms): 382 to 1,646 s each on 16 vCPUs (AMD EPYC, Intel Xeon).", "r²SCAN response to a field in VASP, 4 runs (100 atoms): 1,840 to 3,181 s each on 16 vCPUs (AMD EPYC).", "r²SCAN+rVV10 force constants in VASP, 4 runs (100 atoms): 561 to 1,147 s each on 16 vCPUs (AMD EPYC, Intel Xeon).", "r²SCAN+rVV10 elastic constants in VASP, 6 runs (100 atoms): 847 to 4,315 s each on 16 vCPUs (AMD EPYC, Intel Xeon).", "HSE06 levels in VASP, 4 runs (100 atoms): 235 to 315 s each on 16 vCPUs (AMD EPYC).", "r²SCAN optical spectrum in VASP, 4 runs (100 atoms): 586 to 1,184 s each on 16 vCPUs (AMD EPYC, Intel Xeon)."]}